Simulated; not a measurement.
{"formula": "Ac3NpO7", "space_group": "Cmcm", "property": "relaxed structure and formation energy", "method": {"name": "r²SCAN+U (U = 1 eV on Np)", "program": "dft", "known_error": "On 18 oxides and halides of Np and Pu in our tests, each left out of the fit of its elements' energies, it missed measured formation enthalpies by 0.04 eV per atom on average, but, partly against estimated enthalpies, it put some halides 0.05 to 0.27 too low."}, "notes": ["A learned potential took the relaxation's first steps, and DFT finished it. No distortion of lower symmetry was looked for, except any that an order of spins or orbitals brings, so the crystal may be unstable against one.", "The values with spin–orbit coupling rest on a further run, with no atom moved and the spins started along c. All the others leave it out.", "The hull is built from a list of measured and predicted phases of these elements, in the same method. Most of those were relaxed by a learned potential and then loosely by DFT, which in a few left the potential's cell as it was.", "The energies of the metals with a U, and of O₂, F₂ and Cl₂, each have a shift that is fitted to measured formation enthalpies.", "A label such as Ac1 counts that element's sites, in the structure's order.", "The formation energy is relative to fcc Ac, Np's fitted energy and O₂'s fitted energy.", "Our list of phases has no other structure of this formula, so none was compared.", "The moments on neptunium are the spins alone, without the orbital moment, which opposes the spin and is usually as large or larger. The real moments on neptunium, and their order, may be quite different, or they may vanish.", "Actinium and neptunium have no stable isotopes, so this crystal is radioactive.", "The formation energy isn't corrected for spin–orbit coupling.", "In our tests on NpO₂ and PuO₂, the gap in r²SCAN+U was 0.9 to 1.4 eV too narrow (against the measured gaps in McCleskey et al., J. Appl. Phys. 113, 013515, 2013).", "With spin–orbit coupling a gap in r²SCAN+U is usually too narrow, so it needn't be nearer the real one than the gap without.", "r²SCAN+U can choose the wrong magnetic order, or give one to a crystal that really has none."], "caution": "Some of these results are doubtful; see the notes after them.", "values": {"formation_energy_eV_per_atom": -3.685, "energy_above_hull_meV_per_atom": 0, "band_gap_eV": 1.75, "gap_is_direct": true, "least_direct_gap_eV": 1.75, "density_g_per_cm3": 8.86, "volume_Å3_per_atom": 17.55, "magnetic_order": "ferromagnetic", "kind_of_order_is_decided_in_this_method": false, "net_moment_μB_per_formula_unit": 2.0, "band_gap_with_spin_orbit_eV": 1.64, "dimensions_of_bonding": 3, "is_polar": false, "nearest_neighbours_Å": {"Np–O": 2.12, "Ac–O": 2.43}, "neighbours": {"Ac1": "8 O (2 at 2.55, 2 at 2.58 and 4 at 2.83 Å) [distorted AcO₈ cube]", "Ac2": "7 O at 2.43 to 2.67 Å", "Np": "6 O (4 at 2.12 and 2 at 2.24 Å) [NpO₆ octahedron, angles 81 to 99°]", "O1 and O3": "4 Ac at 2.43 to 2.58 Å", "O2": "2 Np at 2.24 Å (135° apart) and 2 Ac at 2.65 Å", "O4": "1 Np at 2.12 Å and 3 Ac (1 at 2.55, 1 at 2.67 and 1 at 2.83 Å)"}, "shortest_distances_of_other_pairs_Å": {"Ac–Ac": 3.79, "Ac–Np": 3.9}, "lowest_mixture_of_other_formulas": [{"formula": "Ac6NpO12", "space_group": "R-3", "share_of_atoms": 0.691, "formation_energy_eV_per_atom": -3.66, "structure_is_from": "Alexandria"}, {"formula": "Ac2Np2O7", "space_group": "Fd-3m", "share_of_atoms": 0.2, "formation_energy_eV_per_atom": -3.719, "structure_is_from": "Alexandria"}, {"formula": "AcNpO4", "space_group": "C2/c", "share_of_atoms": 0.109, "formation_energy_eV_per_atom": -3.576, "structure_is_from": "our own calculations"}], "energy_above_that_mixture_meV_per_atom": -23}, "structure": {"cell": {"a": 8.075, "b": 11.538, "c": 8.289}, "sites": [["Ac", "4a", 0, 0, 0], ["Ac", "8g", 0.2344, 0.2651, 0.25], ["Np", "4b", 0, 0.5, 0], ["O", "4c", 0, 0.1325, 0.25], ["O", "4c", 0, 0.4254, 0.25], ["O", "4c", 0, 0.8712, 0.25], ["O", "16h", 0.1965, 0.3796, 0.5268]], "relaxed_in": "r²SCAN+U (U = 1 eV on Np)", "before_relaxation": {"source": "a calculated one from the Alexandria database", "space_group": "Cmcm", "cell": {"a": 8.113, "b": 11.577, "c": 8.278}, "sites": [["Ac", "4a", 0, 0, 0], ["Ac", "8g", 0.2348, 0.2649, 0.25], ["Np", "4b", 0, 0.5, 0], ["O", "4c", 0, 0.1332, 0.25], ["O", "4c", 0, 0.4297, 0.25], ["O", "4c", 0, 0.871, 0.25], ["O", "16h", 0.1962, 0.3789, 0.5261]]}}, "notes_on_the_results": {"notes": ["Another state ties with parallel spins, which are shown by convention.", "Through its 8 O, Ac1 shares edges with 10 Ac and 2 Np. Through its 7 O, Ac2 shares edges with 7 Ac and 2 Np, and corners with 1 Ac and 2 Np. Through its 6 O, Np shares edges with 6 Ac, and corners with 4 Ac and 2 Np (Np–O–Np 135°).", "The relaxed crystal is itself among the listed phases, one from Alexandria.", "The magnetic order is undecided, since the lowest states are too close to rank with confidence.", "The gap depends on the order: in r²SCAN+U and on the same k-points, another state, with opposed spins and no net moment, has a gap that is 0.14 eV wider.", "Occupations of the f shells' natural orbitals, out of 1 for each spin, with U = 1 eV on Np: Np, majority 0.99 × 2, 0.33, 0.28, 0.15, 0.12, 0.08 and minority 0.21, 0.18, 0.13, 0.09, 0.07, 0.04, 0.00. These 5f orbitals are found without spin–orbit coupling, which would mix them, so the real states are combinations of them.", "The electrons with a U may settle in several states, and this is the lowest that a search found in this cell.", "The band gap is direct, at the zone-boundary point k = (0, 1, 0). Both edges of the gap belong to the majority spin. Here k is in the reciprocal axes of the conventional cell."]}, "run_times": {"relaxation_and_ground_state": ["The learned potential PET-OMat, first guess at the structure, which DFT may not use (22 atoms): 9 s on 4 vCPUs (AMD EPYC).", "r²SCAN+U single point, 7 runs (22 atoms): from 37 s (36 k-points, light settings) to 1.8 min (36 k-points, spin-polarised) on 4 vCPUs (Intel Xeon), summing to 8.6 min.", "r²SCAN+U single point, 11 runs (spin-polarised): from 21 s (22 atoms, 36 k-points, light settings) to 3.6 min (44 atoms, 64 k-points) on 16 vCPUs, summing to 16 min.", "r²SCAN+U search for the lowest filling of the orbitals, 2 runs (22 atoms, 8 k-points, spin-polarised, light settings): 45 s to 3.6 min each on 4 vCPUs (Intel Xeon).", "r²SCAN+U relaxation (22 atoms, 36 k-points, spin-polarised, 7 steps): 2.9 min on 16 vCPUs (Intel Xeon).", "r²SCAN+U single point with band energies, 3 runs (22 atoms, spin-polarised): from 30 s (16 k-points, bands at 13 k-points) to 2.6 min (128 k-points, bands at 54 k-points) on 16 vCPUs (Intel Xeon), summing to 4.0 min.", "r²SCAN+U+SOC single point with band energies, 2 runs (22 atoms, 16 k-points): 3.4 min (bands at 13 k-points) and 31 min (with a search for the band edges over many further k-points) on 16 vCPUs (Intel Xeon).", "Together these used 16 vCPU-hours."]}}